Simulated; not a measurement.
{"formula": "YAl6", "space_group": "P4/nbm", "property": "Bader charges", "method": {"name": "r²SCAN, with Bader's analysis of the density", "program": "our DFT code", "known_error": "In our tests on over 100 crystals, our DFT code's and VASP's mean charges of an element differed by 0.01 e in the median, and by about 0.3 e at most, in perchlorates, where our DFT code's match a calculation with all the electrons."}, "notes": ["Sites are numbered by element in the order of the structure's list, and are given only where an element's atoms differ by 0.05 e or more.", "A Bader charge is not an oxidation state: in a salt it's usually smaller, and in an alloy it also counts how the atoms share the space.", "Our own script averages the atoms' charges, and gives any maximum of the density on a bond between two like atoms of a non-metal or metalloid to those atoms.", "Electrons between the atoms, as in an electride, count as an atom's unless the density has a maximum there."], "structure": {"origin_choice": 2, "cell": {"a": 5.87, "c": 7.849}, "sites": [["Y", "2c", 0.75, 0.25, 0], ["Al", "4g", 0.25, 0.25, 0.1601], ["Al", "8m", 0.0741, 0.9259, 0.3551]], "relaxed_in": "r²SCAN", "starting_structure": "a calculated one from the Alexandria database"}, "values": {"mean_charges_e": {"Y": 1.5, "Al": -0.15}, "charges_of_unlike_sites_e": {"Al1": -0.48, "Al2": 0.01}, "mean_basin_volumes_Å3": {"Y": 17.0, "Al": 19.1}, "electrons_outside_the_atoms_per_formula_unit": 0.6}, "ground_state": {"method": "r²SCAN", "program": "our DFT code", "energy_above_hull_meV_per_atom": 84, "magnetic_order": "none"}, "notes_on_the_results": {"notes": ["The density has maxima away from the nuclei, whose 0.60 electrons per formula unit belong to no atom.", "The basins leave out 3% of the cell, where the density is under 0.001 electrons per bohr³ or belongs to no atom."]}, "run_times": {"this_property": ["Our DFT code, r²SCAN single point with Bader charges (14 atoms, 360 k-points): 36 s on 4 vCPUs (AMD EPYC)."]}}